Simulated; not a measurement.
{"formula": "La8RhZn2", "space_group": "C2/m", "property": "electric field gradients and quadrupole couplings", "method": {"name": "r²SCAN", "program": "dft", "known_error": "In our tests on 74 crystals, 83 quadrupole couplings of various elements lay typically 10% from the measured ones, and within 25% four times in five, though small ones can be far off."}, "notes": ["The gradients are for atoms at rest. Vzz is the tensor's principal value of largest size. A coupling is the size of eQVzz/h, for the isotope's tabulated quadrupole moment Q (Stone, IAEA, INDC(NDS)-0833, 2021). A site's number counts its element's sites in the structure's order."], "caution": "Some of these results are doubtful; see the notes after them.", "values": {"sites": {"La1": {"Vzz_1e21_V_per_m2": -8.45, "asymmetry": 0.55, "Vzz_axis": "at 14° to its shortest bond (to Rh)", "isotope": "139La", "quadrupole_coupling_size_MHz": 42.1, "highest_NQR_line_MHz": 8.74}, "La2": {"Vzz_1e21_V_per_m2": 6.96, "asymmetry": 0.07, "Vzz_axis": "along c", "isotope": "139La", "quadrupole_coupling_size_MHz": 34.7, "highest_NQR_line_MHz": 7.43}, "La3": {"Vzz_1e21_V_per_m2": -5.22, "asymmetry": 0.88, "Vzz_axis": "at 39° to its shortest bond (to Zn)", "isotope": "139La", "quadrupole_coupling_size_MHz": 26.0, "highest_NQR_line_MHz": 5.11}, "La4": {"Vzz_1e21_V_per_m2": -1.43, "asymmetry": 0.25, "Vzz_axis": "at 67° to its shortest bond (to Rh)", "isotope": "139La", "quadrupole_coupling_size_MHz": 7.1, "highest_NQR_line_MHz": 1.51}, "Rh": {"Vzz_1e21_V_per_m2": 2.53, "asymmetry": 0.79}, "Zn": {"Vzz_1e21_V_per_m2": -2.67, "asymmetry": 0.3, "isotope": "67Zn", "quadrupole_coupling_size_MHz": 7.87, "highest_NQR_line_MHz": 2.32}}}, "structure": {"cell": {"a": 18.572, "b": 5.302, "c": 6.904, "beta": 100.19}, "sites": [["La", "4i", 0.0881, 0, 0.4304], ["La", "4i", 0.1561, 0, 0.9475], ["La", "4i", 0.2976, 0, 0.6904], ["La", "4i", 0.4714, 0, 0.2064], ["Rh", "2a", 0, 0, 0], ["Zn", "4i", 0.3033, 0, 0.2541]], "relaxed_in": "r²SCAN", "starting_structure": "a calculated one from the Alexandria database"}, "ground_state": {"method": "r²SCAN", "program": "dft", "energy_above_hull_meV_per_atom": 39, "magnetic_order": "none"}, "notes_on_the_results": {"notes": ["At Rh and Zn, a coarser mesh of k-points may change the gradient by up to a quarter, or by 0.04 × 10²¹ V/m² where it is small.", "Where the asymmetry is near 1, Vzz's sign and axis say little."]}, "run_times": {"this_property": ["r²SCAN single point with electric field gradients, 2 runs (11 atoms): 18 s (288 k-points) and 34 s (576 k-points) on 16 vCPUs (AMD EPYC)."]}}